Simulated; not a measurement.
{"formula": "Sr2UVS6", "space_group": "P-1", "property": "orbital make-up of the electronic states", "method": {"name": "r²SCAN, with Löwdin's projections of the states", "program": "our DFT code", "known_error": "In our tests on 61 crystals, our DFT code and VASP agreed within 0.05 eV on a centre and 1 point on a share nine times in ten, but another choice of orbitals often changes a share by 10 to 60% of itself, and typically moves a centre by 0.1 eV, or by 0.3 for an early metal's d and 0.7 for a metal's p."}, "notes": ["Our DFT code projects the states on free atoms' orbitals, made orthogonal by Löwdin's method, and our own script averages over energy, so counts and shares are approximate.", "A shell's centre is the mean energy of the middle 80% of its filled states, over all its element's atoms, and its marks are the means around their 10% and 90% points. Its count includes its share of the bonds, so a formally empty shell has one too.", "In reality the 5f states of U are much changed by spin–orbit coupling and by correlation, which are left out, so their figures are only a rough guide.", "The shares of the highest filled and the lowest empty state are means over any states that are degenerate with them. Those within 0.3 eV can differ, since a flatter band nearby can outweigh that state.", "The rest of the states lies in shells that aren't named, such as most elements' outer s, or in no orbital, as between the atoms. Most metals' empty p shells aren't projected on, so their neighbours' counts and shares take in part of that weight.", "The empty d shell of Sr is projected on for the shares, and not for the counts.", "The d shells of Sr and U are wide enough to take in part of the neighbours' states, so their weight in the filled states can be too high.", "The remaining notes are on the crystal's structure and ground state.", "A partly filled 5f shell has several states in r²SCAN, and a calculation can end in one that is up to 0.1 eV per atom above the lowest, with another gap and another ranking of the magnetic orders. An order of the 5f electrons can distort a crystal far more here than it really does: in our tests it strained a cubic one by 3.5%.", "The ground state's moments on uranium are the spins alone, without the orbital moments that spin–orbit coupling brings. The real moments on uranium, and their order, may be quite different, or they may vanish.", "r²SCAN puts the filled 5f levels of uranium too high and the empty ones too low, so the real gap may be much wider than r²SCAN's.", "r²SCAN can choose the wrong magnetic order, or give one to a crystal that really has none."], "structure": {"cell": {"a": 6.865, "b": 6.893, "c": 6.897, "alpha": 90.74, "beta": 119.57, "gamma": 118.66}, "sites": [["Sr", "2i", 0.4949, 0.7286, 0.257], ["U", "1a", 0, 0, 0], ["V", "1g", 0, 0.5, 0.5], ["S", "2i", 0.0119, 0.321, 0.8055], ["S", "2i", 0.0749, 0.8327, 0.7217], ["S", "2i", 0.4843, 0.7059, 0.6932]], "relaxed_in": "r²SCAN", "starting_structure": "a calculated one from the Alexandria database"}, "values": {"filled_shells": {"U 6d": {"electrons_per_atom": 2.8, "centre_eV": null, "lower_mark_eV": null, "upper_mark_eV": -2.0}, "U 5f": {"electrons_per_atom": 2.9, "centre_eV": -1.29, "lower_mark_eV": -3.0, "upper_mark_eV": -0.4}, "V 3d": {"electrons_per_atom": 3.6, "centre_eV": -2.15, "lower_mark_eV": -5.1, "upper_mark_eV": -0.3}, "S 3p": {"electrons_per_atom": 4.8, "centre_eV": -2.64, "lower_mark_eV": -4.2, "upper_mark_eV": -1.2}}, "shares_within_0.3_eV_of_the_valence_band_top_percent": {"V 3d": 62, "S 3p": 24, "U 5f": 9, "Sr 4d": 3, "U 6d": 1, "the rest": 2}, "shares_within_0.3_eV_of_the_conduction_band_bottom_percent": {"V 3d": 63, "U 5f": 18, "S 3p": 12, "U 6d": 2, "Sr 4d": 2, "the rest": 2}, "shares_of_the_highest_filled_state_percent": {"V 3d": 65, "S 3p": 30, "Sr 4d": 3, "U 6d": 1, "the rest": 1}, "shares_of_the_lowest_empty_state_percent": {"V 3d": 64, "U 5f": 21, "S 3p": 7, "U 6d": 3, "Sr 4d": 1, "the rest": 4}, "other_spins_edge_below_the_valence_band_top_eV": 0.61, "other_spins_edge_above_the_conduction_band_bottom_eV": 0.92, "top_and_bottom_have_opposite_spins": false}, "ground_state": {"method": "r²SCAN", "program": "our DFT code", "energy_above_hull_meV_per_atom": 43, "magnetic_order": "ferromagnetic"}, "notes_on_the_results": {"notes": ["Part of U 6d lies far down, among the s bands, which pull its lower mark down to −12.6 eV, and can pull its centre too, which comes out at −5.02 eV, so neither is given as a value.", "Energies are from the valence-band top, and states are counted down to −12 eV, or −17 for U 6d, V 3d and S 3p. A shell may have gaps between its marks, so its centre is a mean and needn't be a level. Weight in a distant band can pull a mark far out, and the centre too.", "The remaining notes are on the crystal's structure and ground state.", "The crystal's relaxation began in space group R-3 with 10 atoms in the primitive cell, and didn't keep that symmetry."]}, "run_times": {"this_property": ["Our DFT code, r²SCAN single point with density of states, 2 runs (20 atoms, 75 k-points, 384-point k-mesh for the density of states, spin-polarised): 3.9 to 6.9 min each on 16 vCPUs (Intel Xeon).", "Of these, the runs added for the analysis of the shells (methods run: r²SCAN) used 1.8 vCPU-hours.", "Of these, the runs added for the analysis of the band edges (methods run: r²SCAN) used 63 vCPU-minutes.", "A calculation may also rest on runs that weren't added for it."]}}